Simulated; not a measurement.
{"formula": "Ba2BiAlS5", "space_group": "Cmc2_1", "property": "effective masses", "method": {"name": "r²SCAN+rVV10 without spin–orbit coupling or phonons, as the bare bands' conductivity masses, averaged over each edge's carriers at 300 K", "program": "The DFT code and BoltzTraP2 26.3.1", "known_error": "Without spin–orbit coupling, masses in compounds of Tl, Pb, Bi, Po or At can be far off, and in our tests on two lead chalcogenides were about four times the measured ones or more."}, "notes": ["A carrier's mass is the harmonic mean over directions.", "The distance to the next band is the least at one k-point, among the states within 0.1 eV of the edge.", "Spin–orbit coupling on its heavy atoms can change the masses markedly.", "Coordinates of k are in the reciprocal axes of the conventional cell.", "The remaining notes are on the crystal's structure and ground state.", "Without spin–orbit coupling, the gap in r²SCAN+rVV10 of a compound of Pb, Bi or Po can be far wider than the real one, as it is in PbTe and Bi₂Te₃.", "With spin–orbit coupling a gap in r²SCAN+rVV10 is usually too narrow, so it needn't be nearer the real one than the gap without."], "caution": "The crystal's structure or ground state is in some doubt; see the notes after the results.", "structure": {"cell": {"a": 4.065, "b": 17.929, "c": 13.096}, "sites": [["Ba", "4a", 0, 0.1133, 0], ["Ba", "4a", 0, 0.1317, 0.3543], ["Bi", "4a", 0, 0.2027, 0.651], ["Al", "4a", 0, 0.4491, 0.2654], ["S", "4a", 0, 0.0264, 0.6791], ["S", "4a", 0, 0.2903, 0.0091], ["S", "4a", 0, 0.3255, 0.3072], ["S", "4a", 0, 0.346, 0.6748], ["S", "4a", 0, 0.4928, 0.9143]], "relaxed_in": "r²SCAN+rVV10", "starting_structure": "a calculated one from the Alexandria database"}, "values": {"electron_mass_mₑ": 0.7, "electron_masses_by_direction_mₑ": {"along a": 0.26, "along b": 3.9, "along c": 4.5}, "electron_density_of_states_mass_mₑ": 2.1, "effective_density_of_conduction_states_at_300_K_per_cm3": 7.7e+19, "conduction_bottom_at": "near k = (0, 0.67, 0)", "distance_to_the_next_conduction_band_eV": 0.0, "hole_mass_mₑ": 1.5, "hole_masses_by_direction_mₑ": {"along a": 0.97, "along c": 1.6, "along b": 2.7}, "hole_density_of_states_mass_mₑ": 2.5, "effective_density_of_valence_states_at_300_K_per_cm3": 1e+20, "valence_top_at": "near k = (0.21, 1, 0)", "distance_to_the_next_valence_band_eV": 0.0}, "ground_state": {"method": "r²SCAN+rVV10", "program": "dft", "energy_above_hull_meV_per_atom": 33, "magnetic_order": "none"}, "notes_on_the_results": {"notes": ["The remaining notes are on the crystal's structure and ground state.", "The crystal lies 33 meV per atom above another structure of this formula, one built by analogy with a form of Ba₂BiGaS₅, in space group Pnma."]}, "run_times": {"this_property": ["r²SCAN+rVV10 single point with band energies, 6 runs (18 atoms, 20 k-points): from 9 s (bands at 17 k-points) to 91 s (bands at 320 k-points) on 16 vCPUs (AMD EPYC), summing to 4.0 min.", "r²SCAN+rVV10 single point with band energies (18 atoms, 20 k-points, bands at 2 k-points): 16 s on 4 vCPUs (AMD EPYC).", "BoltzTraP2, band interpolation and Boltzmann transport (18 atoms, 7 bands, 388 irreducible k-points): 15 s on 4 vCPUs (AMD EPYC).", "Together these used 67 vCPU-minutes."]}}